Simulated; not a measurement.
{"formula": "Pt5CdAs", "space_group": "P4/mmm", "property": "orbital make-up of the electronic states", "method": {"name": "r²SCAN, with Löwdin's projections of the states", "program": "our DFT code", "known_error": "In our tests on 61 crystals, our DFT code and VASP agreed within 0.05 eV on a centre and 1 point on a share nine times in ten, but another choice of orbitals often changes a share by 10 to 60% of itself, and typically moves a centre by 0.1 eV, or by 0.3 for an early metal's d and 0.7 for a metal's p."}, "notes": ["Our DFT code projects the states on free atoms' orbitals, made orthogonal by Löwdin's method, and our own script averages over energy, so counts and shares are approximate.", "A shell's centre is the mean energy of the middle 80% of its filled states, over all its element's atoms, and its marks are the means around their 10% and 90% points. Its count includes its share of the bonds, so a formally empty shell has one too.", "In our tests against measurement (in arXiv:1505.05245 and arXiv:2007.11150), r²SCAN put the d states of Zn and Cd 1.6 to 3.2 eV too high.", "Energies are from the Fermi level, and states are counted down to −12 eV, or −17 for Cd 4d, As 4s and As 4p. A shell may have gaps between its marks, so its centre is a mean and needn't be a level. Weight in a distant band can pull a mark far out, and the centre too.", "Densities of states are of both spins, and are converged to about 5%, except beside narrow peaks and in dips. Those at the Fermi level are averaged over about 0.1 eV, so beside a steep edge they take in its tail.", "The rest of the states lies in shells that aren't named, such as most elements' outer s, or in no orbital, as between the atoms. Most metals' empty p shells aren't projected on, so their neighbours' counts and shares take in part of that weight.", "These states are calculated without spin–orbit coupling, which would split Pt 5d."], "values": {"filled_shells": {"Pt 5d": {"electrons_per_atom": 9.0, "centre_eV": -2.98, "lower_mark_eV": -5.5, "upper_mark_eV": -0.9}, "Cd 4d": {"electrons_per_atom": 10.0, "centre_eV": -8.57, "lower_mark_eV": -8.8, "upper_mark_eV": -7.3}, "As 4s": {"electrons_per_atom": 1.6, "centre_eV": -12.63, "lower_mark_eV": -13.6, "upper_mark_eV": -4.7}, "As 4p": {"electrons_per_atom": 3.4, "centre_eV": -5.54, "lower_mark_eV": -7.6, "upper_mark_eV": -1.2}}, "states_at_the_fermi_level_per_eV_per_atom": 0.41, "mean_states_per_eV_per_atom_in_ranges_from_the_fermi_level": {"−1.5 to 0 eV": 1.03, "−0.3 to 0 eV": 0.59, "0 to 0.3 eV": 0.26, "0 to 1.5 eV": 0.27}, "shares_at_the_fermi_level_percent": {"Pt 5d": 76, "As 4p": 8, "As 4s": 1, "the rest": 15}, "states_at_the_fermi_level_per_eV_per_atom_of_its_element": {"Pt 5d": 0.43, "Cd 4d": 0.012, "As 4s": 0.032, "As 4p": 0.21}}, "structure": {"cell": {"a": 3.98, "c": 7.229}, "sites": [["Pt", "1a", 0, 0, 0], ["Pt", "4i", 0, 0.5, 0.2863], ["Cd", "1c", 0.5, 0.5, 0], ["As", "1b", 0, 0, 0.5]], "relaxed_in": "r²SCAN", "starting_structure": "a calculated one from the Materials Project"}, "ground_state": {"method": "r²SCAN", "program": "our DFT code", "energy_above_hull_meV_per_atom": 0, "magnetic_order": "none"}, "notes_on_the_results": {"notes": ["Within 1.5 eV of the Fermi level the density of states, per eV and atom and averaged over about 0.1 eV, is highest (1.84) at −1.45 eV. It stays above half of that from −2.48 to −1.02 eV. Within 1.5 eV of the Fermi level it is lowest (0.15) at +0.55 eV."]}, "run_times": {"this_property": ["Our DFT code, r²SCAN single point with density of states (7 atoms, 405 k-points, 2,601-point k-mesh for the density of states): 34 s on 4 vCPUs (AMD EPYC)."]}}